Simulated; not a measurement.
{"formula": "MoNi2Si2", "space_group": "P4/mbm", "property": "orbital make-up of the electronic states", "method": {"name": "r²SCAN, with Löwdin's projections of the states", "program": "our DFT code", "known_error": "In our tests on 61 crystals, our DFT code and VASP agreed within 0.05 eV on a centre and 1 point on a share nine times in ten, but another choice of orbitals often changes a share by 10 to 60% of itself, and typically moves a centre by 0.1 eV, or by 0.3 for an early metal's d and 0.7 for a metal's p."}, "notes": ["Our DFT code projects the states on free atoms' orbitals, made orthogonal by Löwdin's method, and our own script averages over energy, so counts and shares are approximate.", "A shell's centre is the mean energy of the middle 80% of its filled states, over all its element's atoms, and its marks are the means around their 10% and 90% points. Its count includes its share of the bonds, so a formally empty shell has one too.", "Energies are from the Fermi level, and states are counted down to −12 eV, or −17 for Mo 4d and Si 3p. A shell may have gaps between its marks, so its centre is a mean and needn't be a level. Weight in a distant band can pull a mark far out, and the centre too.", "Densities of states are of both spins, and are converged to about 5%, except beside narrow peaks and in dips. Those at the Fermi level are averaged over about 0.1 eV, so beside a steep edge they take in its tail.", "The rest of the states lies in shells that aren't named, such as most elements' outer s, or in no orbital, as between the atoms. Most metals' empty p shells aren't projected on, so their neighbours' counts and shares take in part of that weight."], "structure": {"cell": {"a": 6.733, "c": 2.611}, "sites": [["Mo", "2a", 0, 0, 0], ["Ni", "4h", 0.1432, 0.6432, 0.5], ["Si", "4g", 0.3505, 0.8505, 0]], "relaxed_in": "r²SCAN", "starting_structure": "a calculated one from the Alexandria database"}, "values": {"filled_shells": {"Mo 4d": {"electrons_per_atom": 5.5, "centre_eV": -2.83, "lower_mark_eV": -6.2, "upper_mark_eV": -0.7}, "Ni 3d": {"electrons_per_atom": 8.9, "centre_eV": -2.88, "lower_mark_eV": -4.9, "upper_mark_eV": -1.3}, "Si 3p": {"electrons_per_atom": 2.9, "centre_eV": -5.26, "lower_mark_eV": -9.3, "upper_mark_eV": -1.9}}, "states_at_the_fermi_level_per_eV_per_atom": 0.13, "mean_states_per_eV_per_atom_in_ranges_from_the_fermi_level": {"−1.5 to 0 eV": 0.59, "−0.3 to 0 eV": 0.11, "0 to 0.3 eV": 0.16, "0 to 1.5 eV": 0.36}, "shares_at_the_fermi_level_percent": {"Mo 4d": 47, "Ni 3d": 29, "Si 3p": 10, "the rest": 14}, "states_at_the_fermi_level_per_eV_per_atom_of_its_element": {"Mo 4d": 0.29, "Ni 3d": 0.092, "Si 3p": 0.032}}, "ground_state": {"method": "r²SCAN", "program": "our DFT code", "energy_above_hull_meV_per_atom": 86, "magnetic_order": "none"}, "notes_on_the_results": {"notes": ["Within 1.5 eV of the Fermi level the density of states, per eV and atom and averaged over about 0.1 eV, is highest (0.88) at −0.75 eV. Within 1.5 eV of the Fermi level it is lowest (0.10) at −0.15 eV."]}, "run_times": {"this_property": ["Our DFT code, r²SCAN single point with density of states (10 atoms, 504 k-points, 2,500-point k-mesh for the density of states): 17 s on 16 vCPUs (AMD EPYC)."]}}